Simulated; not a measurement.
{"formula": "MgMoN2", "space_group": "P6_3/mmc", "property": "Seebeck coefficient against doping and temperature", "of": {"carriers": "holes"}, "method": {"name": "Boltzmann equation at a constant relaxation time, on r²SCAN's bands with spin–orbit coupling", "program": "The DFT code and BoltzTraP2 26.3.1", "known_error": "In our tests on 18 doped crystals with gaps under 1 eV in r²SCAN, it missed 76 measured coefficients by 24 μV/K in the median, and nine in ten by under 100. Our checks add no k-points between the lines that a note describes, so a value can occasionally be off by several times what they show, above all where many bands cross near an edge, as in a supercell."}, "notes": ["Each mass is that of one parabolic band with as many holes and the same conductivity or Seebeck coefficient. Those are of the holes alone, and count the undoped crystal's own among them.", "The values without an axis are for grains of all orientations side by side.", "While one sign of carrier conducts, the coefficient depends on how the relaxation time changes with energy, and not on its length. The second set of values has scattering in proportion to the density of states, which in doped crystals missed measurements by more, nearly always falling short, and sometimes had the wrong sign.", "The highest power factor is sought among the dopings of 10¹⁷ to 10²¹ per cm³ that give the coefficient the carriers' own sign, and leave the Fermi level within 0.5 eV of the gap.", "Doping only moves the Fermi level in the static crystal's bands, which is crude at 10²¹ per cm³. Phonon drag and polarons are left out, and whether the crystal can be so doped or so heated isn't calculated."], "caution": "Some of these results are doubtful; see the notes after them.", "values": {"net_doping_per_cm3": [1e+18, 1e+19, 1e+20, 1e+21], "seebeck_coefficient_microvolt_per_K": {"300 K": [400, 210, 68, null], "600 K": [492, 297, 125, null], "900 K": [319, 346, 168, null]}, "seebeck_coefficient_with_scattering_by_density_of_states_microvolt_per_K": {"300 K": [354, 167, 41, null], "600 K": [442, 248, 85, null], "900 K": [441, 298, 121, null]}, "seebeck_coefficient_by_axis_microvolt_per_K": {"a": {"300 K": [400, 209, 68, null], "600 K": [490, 296, 124, null], "900 K": [292, 344, 166, null]}, "c": {"300 K": [405, 214, 72, null], "600 K": [500, 305, 133, null], "900 K": [508, 358, 175, null]}}, "conductivity_over_relaxation_time_1e18_per_ohm_m_s": {"300 K": [0.064, 0.63, 5.8, null], "600 K": [0.061, 0.6, 5.7, null], "900 K": [0.093, 0.58, 5.5, null]}, "conductivity_over_relaxation_time_by_axis_1e18_per_ohm_m_s": {"a": {"300 K": [0.083, 0.82, 7.5, null], "600 K": [0.078, 0.77, 7.3, null], "900 K": [0.12, 0.74, 7.0, null]}, "c": {"300 K": [0.025, 0.25, 2.5, null], "600 K": [0.025, 0.25, 2.5, null], "900 K": [0.035, 0.25, 2.5, null]}}, "undoped_seebeck_coefficient_microvolt_per_K": {"600 K": 77, "900 K": 48}, "undoped_seebeck_coefficient_with_scattering_by_density_of_states_microvolt_per_K": {"600 K": 639, "900 K": 432}, "undoped_seebeck_coefficient_by_axis_microvolt_per_K": {"a": {"600 K": 12, "900 K": 2}, "c": {"600 K": 795, "900 K": 510}}, "undoped_conductivity_over_relaxation_time_1e18_per_ohm_m_s": {"600 K": 0.0028, "900 K": 0.069}, "undoped_conductivity_over_relaxation_time_by_axis_1e18_per_ohm_m_s": {"a": {"600 K": 0.0038, "900 K": 0.094}, "c": {"600 K": 0.00069, "900 K": 0.019}}, "undoped_carriers_of_each_sign_per_cm3": {"600 K": 2.7e+16, "900 K": 7.2e+17}, "fermi_level_below_the_valence_band_top_eV": {"300 K": [-0.05, 0.01, 0.15, null], "600 K": [-0.17, -0.04, 0.13, null], "900 K": [-0.28, -0.12, 0.11, null]}, "conductivity_mass_in_electron_masses": {"300 K": [0.44, 0.45, 0.48, null], "600 K": [0.47, 0.47, 0.49, null], "900 K": [0.49, 0.49, 0.51, null]}, "seebeck_mass_in_electron_masses": {"300 K": [0.48, 0.49, 0.5, null], "600 K": [0.5, 0.5, 0.51, null], "900 K": [0.51, 0.51, 0.52, null]}, "highest_power_factor_over_relaxation_time_1e10_W_per_m_K2_s": {"300 K": 3.2, "600 K": 8.9, "900 K": 16}, "doping_at_that_power_factor_per_cm3": {"300 K": 3e+19, "600 K": 9e+19, "900 K": 2e+20}, "seebeck_coefficient_at_that_power_factor_microvolt_per_K": {"300 K": 135, "600 K": 130, "900 K": 137}, "gap_of_these_bands_eV": 0.84}, "structure": {"cell": {"a": 2.909, "c": 10.527}, "sites": [["Mg", "2a", 0, 0, 0], ["Mo", "2c", "1/3", "2/3", 0.25], ["N", "4f", "1/3", "2/3", 0.6275]], "relaxed_in": "r²SCAN", "starting_structure": "a measured one from the Crystallography Open Database"}, "ground_state": {"method": "r²SCAN", "program": "dft", "energy_above_hull_meV_per_atom": 0, "magnetic_order": "none"}, "notes_on_the_results": {"notes": ["The undoped crystal's own electrons and holes change the coefficient by 10 μV/K or more up to 10¹⁸ per cm³ at 900 K, and the second set's often at heavier doping and lower temperature too. Those values hang on the gap, and on giving electrons and holes the same relaxation time. r²SCAN usually makes a gap too narrow. HSE06 gives these bands a gap of 1.24 eV.", "The bands have a gap of 0.84 eV, against a gap of 0.84 eV without spin–orbit coupling.", "Within 0.3 eV of their top, the valence bands have maxima at Γ (one valley).", "The sums count the calculated bands' states within 1.2 eV of the band edges, with BoltzTraP2's limit on the Fermi function's argument (fd._FD_XMAX) set to 60. For the second set, our script finds the mean squared velocity at each energy in bins of 0.005 meV, on up to eight randomly shifted k-meshes.", "BoltzTraP2 interpolated the bands from 282 k-points that symmetry leaves distinct, and misses further points near the edges by about 1 meV. The crystal's lattice planes lie up to 10.5 Å apart, so each k-point near a band edge was put on a line of 16 across the zone, at right angles to those planes. As a check, the sums were repeated with lines of half as many, and with a Fourier series that is smoother from one line to the next, each time with other random shifts. That changes the given tables of Seebeck coefficients and conductivities by 5% or less, with a coefficient's size taken as at least 86 μV/K and at most 500.", "The undoped values hang on the gap, and the coefficient above all on the assumption that electrons and holes have the same relaxation time. At 600 K they hold only for a perfect crystal, since a real one's defects can outnumber so few carriers. At 300 K so few carriers cross the gap that they aren't given.", "A null Seebeck coefficient at one doping is where the Fermi level would lie over 0.5 eV beyond the gap, which wasn't calculated.", "The remaining notes are on the crystal's structure and ground state.", "At its size, the gap in r²SCAN is typically 20 to 40% too narrow, by our tests, and can be under half the real one."]}, "run_times": {"this_property": ["r²SCAN+SOC single point with band energies, 3 runs (8 atoms, 300 k-points): from 9 s (bands at 40 k-points) to 19 s (bands at 83 k-points) on 16 vCPUs, summing to 42 s.", "r²SCAN+SOC single point with band energies (8 atoms, 300 k-points, bands at 142 k-points): 2.4 min on 4 vCPUs (Intel Xeon).", "BoltzTraP2, band interpolation and Boltzmann transport, 3 runs (8 atoms, 6 bands): from 18 s (186 irreducible k-points) to 20 s (282 irreducible k-points) on 4 vCPUs (AMD EPYC), summing to 56 s.", "BoltzTraP2, band interpolation and search for valleys (8 atoms, 6 bands, 146 irreducible k-points): 6 s on 4 vCPUs (Intel Xeon).", "Together these used 25 vCPU-minutes."]}}